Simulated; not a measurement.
{"step": "Si–H–Si → Si–Si + H on a nearby anion, in a cell of charge +1", "site": "a vacancy of O", "place": "5.2 Å into the amorphous SiO₂ from interface 1, the Si face, (0001), of 4H-SiC under SiO₂", "stack": "SiO₂ on the polar faces of 4H-SiC", "series": ["the reactions of one O vacancy (at O221, a vacancy of O) in a stack of SiO₂ on the polar faces of 4H-SiC, by the reagent", "the step Si–H–Si → Si–Si + H on a nearby anion, in a cell of charge +1, at the O vacancy of amorphous SiO₂ in a stack of SiO₂ on the polar faces of 4H-SiC, by its depth at interface 1, the Si face, (0001), of 4H-SiC under SiO₂"], "model": "The clean cell has 282 atoms and is 11.1 × 11.1 Å in the plane. It repeats 15 Å of 4H-SiC and 11 Å of amorphous SiO₂, with no vacuum. In the plane the 4H-SiC has r²SCAN's lattice constant (a = 3.078 Å). The film is one small, fully bonded network of about 2.2 g/cm³, which stands in for the glass. Interface 1 has 11 Si–O bonds to the film, with one C adatom on three Si. Interface 2 has eight C–Si and three C–O bonds to the film. The cell is one of 48 networks that were annealed by switching bonds under a model of springs, with eight H atoms on chosen sorts of site. The learned potential PET-MAD relaxed the lowest, and r²SCAN chose among eight for a low energy, a clean gap, a small field in the channel and a usual density. The cell was aged until 47 anneals and pushes with PET-MAD proposed nothing that r²SCAN put 0.01 eV lower. r²SCAN then relaxed its atoms and its period. A real interface has many local structures, and this is only one.", "method": "Plane-wave PAW DFT in our DFT code, with waves that fade out about a cutoff of 510 eV and end at 561, the one k-point (¼, ¼, ¼) and 0.01 eV of Gaussian smearing. A model of springs sketched routes for this step, with its possible partners and the sides from which they meet. A learned potential followed those, and proposed 4 routes. The meta-GGA r²SCAN took a single point at each one's top, and relaxed the ends of each, with all atoms free in a fixed lattice. It ran a climbing-image nudged elastic band of five inner images on 1 of them. The screened hybrid HSE06 then relaxed that route's ends and band again. The values in the double range-separated hybrid HISS are single points on HSE06's structures. A charge's periodic images are removed by this study's own solution of Komsa and Pasquarello's model for layered dielectrics. A band edge is the bulk's in the same functional, lined up by the potential in its layer. Every functional's start, top and end were solved with a search for lower electronic states. This is one step at one site of one model, and another mechanism can be lower. The energies have no vibrations, tunnelling or temperature.", "known_errors": "Against 10 measured activation energies of H₂'s reaction with dangling bonds and of the H's loss, with zero-point terms, HSE06 was 0.35 eV off on average (16% of their size). That missed our marks, but beat predicting no change between like cases. The others' mean misses were: HISS 0.36 eV (17%), r²SCAN 0.39 eV (18%). At the Si and Ge of a channel, its barriers counted from H₂ in the gas were on average 0.33 eV too low (21%), and its energies to free an H atom 0.48 eV too high (18%). Some of the measured barriers count from H₂ dissolved in the oxide, which could move that first error by 0.1 eV (6%) either way. Those are all in Si, SiGe, SiC or SiO₂, and no other material's, passivant's or step's energy was checked. In 162 cases drawn at random, a wider search from another seed found a top over 0.1 eV lower in r²SCAN for 11, by up to 1.05 eV (65% of its barrier). In 124 cases, VASP's r²SCAN barrier on the same structures differed by 0.01 eV on average (0.9%).", "notes": ["In r²SCAN another route's end, with the products placed otherwise, lies 0.15 eV under this one's, so the barrier from there is that much higher."], "conventions": "The reaction energy is the end's less the start's. Each is this route's own local minimum, with the reactants or the products side by side, and their lowest form can lie well under it. Atoms keep their numbers in the clean stack, but for added ones and the site's own H, which follow those, and z runs across the layers. Each near atom is given in one periodic image, so a bond may cross the cell's edge. An IAO charge is an atom's charge in our DFT code's intrinsic atomic orbitals. This thin cell's gap is wider than the bulk's, so it can hold a carrier on atoms that it would leave in a thick layer.", "bonds_in_HSE06": {"broken": ["Si202–H283", "Si217–H283"], "formed": ["Si202–Si217", "O239–H283"]}, "barrier_eV": {"HSE06": 2.44, "HISS": 2.68, "r²SCAN": 2.48}, "reverse_barrier_eV": {"HSE06": 1.49, "HISS": 1.55, "r²SCAN": 1.4}, "reaction_energy_eV": {"HSE06": 0.95, "HISS": 1.13, "r²SCAN": 1.07}, "agreement_of_the_functionals": {"spread_of_the_barrier": "0.24 eV, or 10% of HSE06's barrier", "all_give_the_reaction_energy_one_sign": true}, "paths": {"HSE06": {"distance_along_it_angstrom": [0.0, 0.59, 1.18, 1.73, 2.21, 2.79, 3.21], "uncorrected_energy_eV": [0.0, 0.18, 1.11, 2.44, 1.55, 0.98, 0.94], "lengths_angstrom": {"Si202–Si217": [3.4, 3.35, 3.18, 3.0, 2.84, 2.66, 2.62], "Si202–H283": [1.75, 1.65, 1.69, 2.03, 2.37, 2.71, 2.75], "Si217–H283": [1.68, 1.7, 1.72, 1.74, 2.0, 2.36, 2.42], "O239–H283": [2.44, 2.22, 1.82, 1.27, 0.98, 0.97, 0.97]}}, "r²SCAN": {"distance_along_it_angstrom": [0.0, 0.53, 1.16, 1.73, 2.21, 2.72, 3.18], "uncorrected_energy_eV": [0.0, 0.15, 1.12, 2.47, 1.65, 1.12, 1.06], "lengths_angstrom": {"Si202–Si217": [3.39, 3.35, 3.18, 2.99, 2.84, 2.67, 2.61], "Si202–H283": [1.74, 1.67, 1.69, 2.04, 2.38, 2.68, 2.75], "Si217–H283": [1.68, 1.68, 1.72, 1.74, 2.01, 2.33, 2.42], "O239–H283": [2.45, 2.26, 1.82, 1.27, 0.99, 0.97, 0.98]}}}, "hydrogen's_vibrations_in_r²SCAN": {"moving_atoms_with_all_others_held": ["H283"], "harmonic_modes_per_cm": {"start": [806, 929, 1527], "top": ["1402i", 644, 1665], "end": [390, 1157, 3459]}, "zero_point_energy_to_add_eV": {"barrier": {"H": -0.059, "D": -0.042}, "reverse_barrier": {"H": -0.167, "D": -0.118}, "reaction_energy": {"H": 0.108, "D": 0.077}}}, "rates": {"about": "Estimates as (kT/h) exp(−barrier/kT), with any zero-point term above, and with no entropy or tunnelling. They are for atoms that already lie as at that end, so the supply of a reactant isn't in them. A barrier under 0.15 eV has none, nor has a path with no top between its ends, or an end that is held or that lies over a dip. The isotope ratio is from the harmonic partition functions of the modes above. An error of 0.1 eV is a factor of 18 at 125 °C, and of 6 at 400 °C.", "forward at 125 °C": {"log10_per_second": {"HSE06": -17.2, "HISS": -20.3, "r²SCAN": -17.7}, "spread_in_decades": 3.1, "rate_over_that_with_D_for_every_moving_H": 1.7}, "forward at 400 °C": {"log10_per_second": {"HSE06": -4.7, "HISS": -6.5, "r²SCAN": -5.0}, "spread_in_decades": 1.8, "rate_over_that_with_D_for_every_moving_H": 1.5}, "reverse at 125 °C": {"log10_per_second": {"HSE06": -3.8, "HISS": -4.6, "r²SCAN": -2.7}, "spread_in_decades": 1.9, "rate_over_that_with_D_for_every_moving_H": 4.6}, "reverse at 400 °C": {"log10_per_second": {"HSE06": 3.2, "HISS": 2.8, "r²SCAN": 3.9}, "spread_in_decades": 1.1, "rate_over_that_with_D_for_every_moving_H": 2.6}}, "electrons_in_HSE06": {"gap of 4H-SiC, eV": 3.13, "start": {"iao_charges": {"H283": -0.27, "Si217": 1.76, "Si202": 1.81, "O239": -0.9}, "localised orbitals over the valence edge of 4H-SiC": [{"eV": 2.49, "spin": "both", "filling": 0.0, "largest_shares": {"H283": 0.27, "Si202": 0.21, "Si217": 0.18, "O265": 0.06}}]}, "top": {"iao_charges": {"H283": 0.23, "Si217": 1.54, "Si202": 1.53, "O239": -0.84}, "localised orbitals over the valence edge of 4H-SiC": [{"eV": -2.77, "spin": "both", "filling": 1.0, "largest_shares": {"H283": 0.09, "Si217": 0.07, "O239": 0.06, "Si202": 0.06}}, {"eV": 2.74, "spin": "both", "filling": 0.0, "largest_shares": {"Si217": 0.35, "H283": 0.2, "Si202": 0.12, "O236": 0.07}}]}, "end": {"iao_charges": {"H283": 0.43, "Si217": 1.32, "Si202": 1.51, "O239": -0.76}, "localised orbitals over the valence edge of 4H-SiC": [{"eV": 3.85, "spin": "both", "filling": 0.0, "largest_shares": {"Si217": 0.22, "Si202": 0.2, "O236": 0.07, "O265": 0.06}}]}}, "ends_in_HSE06": {"start": [{"atom": "H283", "bonds_angstrom": {"Si217": 1.679, "Si202": 1.755}, "bond_angles_degrees": [163.5]}, {"atom": "Si217", "bonds_angstrom": {"O236": 1.587, "O267": 1.607, "O239": 1.609, "H283": 1.679}, "bond_angles_degrees": [96.0, 102.1, 108.1, 112.5, 113.6, 123.0]}, {"atom": "Si202", "bonds_angstrom": {"O268": 1.571, "O265": 1.578, "O243": 1.582, "H283": 1.755}, "bond_angles_degrees": [100.4, 100.5, 108.4, 112.0, 115.1, 117.7]}, {"atom": "O239", "bonds_angstrom": {"Si217": 1.609, "Si197": 1.674}, "bond_angles_degrees": [139.9]}], "end": [{"atom": "H283", "bonds_angstrom": {"O239": 0.973}}, {"atom": "Si217", "bonds_angstrom": {"O236": 1.613, "O267": 1.629, "O239": 1.968, "Si202": 2.617}, "bond_angles_degrees": [88.4, 98.2, 103.4, 116.3, 119.9, 127.5]}, {"atom": "Si202", "bonds_angstrom": {"O268": 1.6, "O265": 1.619, "O243": 1.637, "Si217": 2.617}, "bond_angles_degrees": [100.0, 106.4, 108.2, 111.1, 113.1, 117.3]}, {"atom": "O239", "bonds_angstrom": {"H283": 0.973, "Si197": 1.768, "Si217": 1.968}, "bond_angles_degrees": [105.5, 115.2, 137.2]}]}, "near_atoms_in_HSE06_angstrom": {"start": {"H283": [-0.99, -0.27, -0.91], "O239": [1.32, 0.36, -0.39], "Si217": [0.46, 0.03, -1.71], "Si202": [-2.18, -0.62, 0.32], "O243": [-1.27, -1.28, 1.43], "Si197": [2.91, 0.47, 0.1], "O236": [0.98, -1.23, -2.52], "O267": [0.02, 1.16, -2.77], "O265": [-2.93, 0.73, 0.69], "O268": [-3.06, -1.68, -0.43], "Si208": [-0.88, -2.68, 2.18], "O254": [3.65, -0.74, -0.64], "O272": [3.34, 1.96, -0.3], "O252": [3.41, 0.37, 1.63], "O280": [1.4, 3.38, -1.35], "O237": [1.26, -0.16, 3.75], "O273": [0.06, -2.36, 3.44], "Si199": [2.97, 3.01, -1.46], "Si192": [-3.99, 2.0, 0.68], "O190": [-2.66, 2.31, -2.65], "Si220": [1.98, -2.09, -3.51], "Si219": [-0.06, 1.33, -4.41], "Si207": [-3.84, -2.31, -1.71], "O229": [-3.48, -1.34, -2.93], "O261": [-2.23, -3.47, 2.62], "O232": [3.31, 2.24, -2.85], "O225": [-0.47, -0.1, -5.07]}, "top, those over 0.1 Å from the start": {"H283": [0.0, 0.0, 0.0], "O239": [1.19, 0.3, -0.29], "Si217": [0.3, -0.03, -1.71], "Si202": [-1.95, -0.53, 0.21], "O265": [-2.83, 0.75, 0.63], "O268": [-2.87, -1.6, -0.52], "O254": [3.55, -0.73, -0.66], "O272": [3.21, 1.95, -0.31]}, "end, those over 0.1 Å from the start": {"H283": [0.7, -0.1, 0.67], "O239": [1.21, 0.17, -0.11], "Si217": [0.03, -0.14, -1.65], "Si202": [-1.93, -0.58, 0.03], "O243": [-1.1, -1.25, 1.27], "O236": [0.93, -1.24, -2.42], "O267": [-0.09, 1.07, -2.73], "O265": [-2.78, 0.71, 0.53], "O268": [-2.96, -1.69, -0.48], "O272": [3.16, 1.9, -0.33], "O252": [3.5, 0.34, 1.66], "O280": [1.32, 3.36, -1.41], "Si192": [-3.9, 1.92, 0.64]}}, "run_times": ["r²SCAN relaxation in our DFT code (282 atoms): 48 s on 16 vCPUs (AMD EPYC).", "r²SCAN single point with a search for lower states in our DFT code, 4 runs (282 atoms): 100 to 347 s each on 16 vCPUs (AMD EPYC, Intel Xeon).", "sketches of the reaction's routes from a model of springs: 6 s on 2 vCPUs (AMD EPYC).", "searches for saddles and their ends with a learned potential, and not DFT (282 atoms): 24 s on one shared H100.", "r²SCAN single point in our DFT code, 4 runs (282 atoms): 44 to 47 s each on 16 vCPUs (AMD EPYC, Intel Xeon).", "r²SCAN relaxation of a reaction's end in our DFT code, 8 runs (282 atoms): 54 to 167 s each on 16 vCPUs (AMD EPYC, Intel Xeon).", "r²SCAN elastic band in our DFT code (282 atoms): 735 s on 16 vCPUs (AMD EPYC).", "HSE06 relaxation in our DFT code (282 atoms): 221 s on 16 vCPUs (AMD EPYC).", "HSE06 single point with a search for lower states in our DFT code (282 atoms): 29 s on one H200.", "HSE06 relaxation of a reaction's end in our DFT code, 2 runs (282 atoms): 261 to 442 s each on 16 vCPUs (AMD EPYC, Intel Xeon).", "HSE06 elastic band in our DFT code (282 atoms): 1,584 s on 32 vCPUs (AMD EPYC).", "HSE06 single point with a search for lower states in our DFT code, 3 runs (282 atoms): 720 to 1,302 s each on 32 vCPUs (AMD EPYC, AMD EPYC 9755, Intel Xeon).", "HISS single point with a search for lower states in our DFT code, 3 runs (282 atoms): 565 to 725 s each on 32 vCPUs (AMD EPYC).", "HISS single point with a search for lower states in our DFT code (282 atoms): 53 s on one H200.", "r²SCAN displacements of hydrogen in our DFT code, 3 runs (282 atoms): 136 to 328 s each on 16 vCPUs (AMD EPYC, Intel Xeon)."]}